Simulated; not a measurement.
{"formula": "FeGe(BO3)2", "space_group": "P-1", "property": "dielectric response", "method": {"name": "r²SCAN+U (U = 2.5 eV on Fe) finite displacements for the vibrations and the Born charges, by forces and Berry phases, and HSE06 perturbation theory for the electronic permittivity, at 0 K, in its magnetic order", "program": "dft", "known_error": "In our tests of this method on magnetic insulators in which HSE06 gave a value, most of them with a U, the electronic permittivity was typically 5% from the measured one (12 crystals, whose mean errors reached 10%), and the static one typically 7% (15, many measured at room temperature, whose mean errors reached 21%)."}, "notes": ["Perturbation theory here doesn't take r²SCAN with spin, so the electronic permittivity is HSE06's, on the same structure.", "The indices and the reflectance, at normal incidence, hold well below the gap and above the vibrations, and the polarisability is by Clausius and Mossotti's relation. A single permittivity is a mean over directions, and the single index and the reflectance follow from the mean electronic permittivity. The principal indices are listed lowest first, and the birefringence is their spread.", "Tensors have x along a and y in the plane of a and b, and a Born tensor is that of the atom at its site's listed position, with a row for each direction of the field. An element's sites are numbered in the structure's order.", "The listed frequencies are harmonic, at Γ and transverse, with each degenerate set given once. Stability away from Γ wasn't calculated.", "The remaining notes are on the crystal's structure and ground state.", "The crystal's structure is within 0.1 Å of space group R-3.", "In our tests on oxides, the gap in r²SCAN with a U missed measured ones by 0.5 eV on average, and was about as often too wide as too narrow.", "r²SCAN+U can choose the wrong magnetic order, or give one to a crystal that really has none.", "With a U, an order of the d orbitals can distort a crystal far more than it really does."], "values": {"static_permittivity": 8.68, "electronic_permittivity": 3.38, "ionic_permittivity": 5.3, "refractive_index": 1.84, "principal_refractive_indices": [1.766, 1.872, 1.876], "birefringence": 0.11, "reflectance_below_the_gap": 0.087, "electronic_polarisability_Å3_per_formula_unit": 9.46, "static_permittivity_tensor": [[8.92, -0.01, -0.23], [-0.01, 9.04, -0.11], [-0.23, -0.11, 8.07]], "electronic_permittivity_tensor": [[3.52, 0, 0], [0, 3.5, 0.02], [0, 0.02, 3.12]], "born_charges_e": [{"site": "Fe", "mean": 2.45, "tensor": [[2.39, -0.06, -0.07], [0.01, 2.31, -0.06], [-0.07, -0.05, 2.65]]}, {"site": "Ge", "mean": 4.17, "tensor": [[4.33, 0.21, -0.01], [-0.23, 4.36, 0.01], [0, 0.01, 3.82]]}, {"site": "B", "mean": 2.29, "tensor": [[2.94, -0.18, -0.01], [0.19, 2.92, 0.01], [-0.01, 0, 1.0]]}, {"site": "O1", "mean": -1.88, "tensor": [[-1.75, -0.27, 0.31], [-0.33, -2.46, -0.26], [0.24, -0.23, -1.42]]}, {"site": "O2", "mean": -1.87, "tensor": [[-2.58, -0.14, 0.09], [-0.18, -1.63, 0.39], [0.1, 0.31, -1.4]]}, {"site": "O3", "mean": -1.85, "tensor": [[-1.97, 0.5, -0.35], [0.42, -2.15, -0.11], [-0.3, -0.06, -1.42]]}], "infrared_active_frequencies_cm-1": [200, 206, 228, 293, 296, 345, 393, 402, 441, 695, 696, 707, 966, 1243, 1252], "permittivity_that_each_adds": [0.38, 0.32, 1.05, 0.36, 0.39, 0.2, 0.73, 0.75, 0.11, 0.05, 0.05, 0.27, 0.0, 0.32, 0.31], "other_optical_frequencies_cm-1": [265, 277, 382, 385, 418, 492, 655, 668, 740, 957, 1230, 1247], "highest_polar_longitudinal_frequency_cm-1": 1424}, "structure": {"cell": {"a": 4.593, "b": 4.599, "c": 5.547, "alpha": 90.24, "beta": 114.19, "gamma": 119.76}, "sites": [["Fe", "1a", 0, 0, 0], ["Ge", "1g", 0, 0.5, 0.5], ["B", "2i", 0.48, 0.2399, 0.7214], ["O", "2i", 0.1995, 0.9318, 0.7286], ["O", "2i", 0.2049, 0.7321, 0.273], ["O", "2i", 0.4559, 0.526, 0.727]], "relaxed_in": "r²SCAN+U (U = 2.5 eV on Fe)", "starting_structure": "a calculated one from the Alexandria database"}, "ground_state": {"method": "r²SCAN+U", "program": "dft", "energy_above_hull_meV_per_atom": 0, "magnetic_order": "antiferromagnetic"}, "notes_on_the_results": {"notes": ["Of the 5.30 that the ions add to the mean permittivity, 1.05 comes from the vibration at 228 cm⁻¹ (kinetic energy 67% Fe and 29% O), 0.75 from that at 402 cm⁻¹ (56% O and 34% Ge) and 0.73 from that at 393 cm⁻¹ (57% O and 34% Ge). The lowest vibration that adds 0.1 or more is at 200 cm⁻¹ (71% Fe, 14% O and 13% Ge), and adds 0.38. The polar vibrations' mean frequency, weighted by what each adds and taken over inverse squares, is 301 cm⁻¹.", "The lowest optical vibration's kinetic energy is 71% Fe, 14% O and 13% Ge, and the highest one's 73% B and 26% O.", "The structure's symmetry forbids piezoelectricity.", "For comparison, the crystal was relaxed again and calculated wholly in PBEsol, with a U of 3.5 eV on Fe. Its volume there is the same. Its gap on the k-mesh is then 2.98 eV. That gives a mean electronic permittivity of 3.82 and a static one of 9.49, with the lowest vibration at 194 cm⁻¹. That relaxation, and any run in PBEsol with phonons or Berry phases, count in this record's times, but not in its values.", "The remaining notes are on the crystal's structure and ground state.", "The crystal's relaxation began in space group R-3 with 10 atoms in the primitive cell, and didn't keep that symmetry."]}, "run_times": {"this_property": ["r²SCAN+U finite-difference Γ-point phonons with their ground state (20 atoms, 60 k-points, spin-polarised): 5.3 min on 16 vCPUs (AMD EPYC).", "r²SCAN+U single point with Berry-phase polarisation, 31 runs (20 atoms, 80 k-points, spin-polarised): 10 to 61 s each on 16 vCPUs, summing to 13 min.", "HSE06 single point (20 atoms, 18 k-points, spin-polarised): 3.8 min on 16 vCPUs (AMD EPYC).", "HSE06 DFPT permittivity and Born charges with their ground state (20 atoms, 18 k-points, further k-points of its own for the field's response, spin-polarised): 2.9 min on 16 vCPUs (AMD EPYC).", "PBEsol+U single point, 4 runs (20 atoms, spin-polarised): from 9 s (32 k-points, light settings) to 27 s (60 k-points) on 4 vCPUs (AMD EPYC), summing to 59 s.", "PBEsol+U single point (20 atoms, 224 k-points, spin-polarised): 17 s on 16 vCPUs (AMD EPYC).", "PBEsol+U search for the lowest filling of the orbitals, 2 runs (20 atoms, 18 k-points, spin-polarised, light settings): 6 to 32 s each on 4 vCPUs (AMD EPYC).", "PBEsol+U relaxation (20 atoms, 60 k-points, spin-polarised, 5 steps): 12 s on 16 vCPUs (AMD EPYC).", "PBEsol+U single point with band energies, 2 runs (20 atoms, 224 k-points, spin-polarised): 18 s (bands at 29 k-points) and 28 s (bands at 199 k-points) on 16 vCPUs (AMD EPYC).", "PBEsol+U DFPT Γ-point phonons, permittivity and Born charges with their ground state (20 atoms, 90 k-points, 144-point k-mesh for the field's response in a reduced basis, spin-polarised): 31 min on 16 vCPUs (AMD EPYC).", "Together these used 15 vCPU-hours."]}}